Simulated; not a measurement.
{"formula": "Cu6Zn5Ge", "space_group": "P2/m", "property": "plasma frequency and Fermi velocity", "method": {"name": "r²SCAN", "program": "The DFT code and BoltzTraP2 26.3.1", "known_error": "In our tests on 28 metals, its plasma frequencies missed the measured ones by 13% in the median and were mostly too high, most of all in the magnets Fe and FeSn, at 1.7 and 2.6 times the measured."}, "notes": ["BoltzTraP2 interpolated the bands from 7824 irreducible k-points. The sums over the Fermi surface are at 300 K, without spin–orbit coupling. The plasma frequency is Drude's, unscreened. All electrons are taken to have one mean free path λ, which isn't calculated. Correlations that make electrons heavier are left out."], "structure": {"cell": {"a": 4.369, "b": 5.472, "c": 6.569, "beta": 104.78}, "sites": [["Cu", "2i", 0, 0.2488, 0], ["Cu", "4o", 0.253, 0.2476, 0.6697], ["Zn", "1d", 0.5, 0, 0], ["Zn", "2m", 0.2401, 0, 0.3369], ["Zn", "2n", 0.2419, 0.5, 0.343], ["Ge", "1e", 0.5, 0.5, 0]], "relaxed_in": "r²SCAN", "starting_structure": "a calculated one from the Alexandria database"}, "values": {"plasma_frequency_eV": 7.08, "rms_fermi_velocity_1e5_m_per_s": 10.0, "resistivity_times_mean_free_path_1e-16_ohm_m2": 10.4, "lowest_plasma_frequency_eV": 6.97, "highest_plasma_frequency_eV": 7.3, "resistivity_times_mean_free_path_along_best_axis_1e-16_ohm_m2": 9.58, "resistivity_times_mean_free_path_along_worst_axis_1e-16_ohm_m2": 11.1}, "ground_state": {"method": "r²SCAN", "program": "dft", "energy_above_hull_meV_per_atom": 44, "magnetic_order": "none"}, "notes_on_the_results": {"notes": ["The plasma frequency is 7.30 eV at 6° from the normal to the bc plane and 6.97 across that direction, with a root mean square of 7.08. On their own k-mesh, these sums have 0.24 states per eV and atom at the Fermi level.", "The resistivity times λ is 9.58 × 10⁻¹⁶ Ω m² along a, 10.6 along b and 11.1 normal to the ab plane, with a harmonic mean of 10.4."]}, "run_times": {"this_property": ["r²SCAN single point with band energies, 19 runs (12 atoms, 324 k-points): from 16 s (bands at 158 k-points) to 47 s (bands at 938 k-points) on 16 vCPUs (AMD EPYC), summing to 9.0 min.", "BoltzTraP2, band interpolation and Boltzmann transport, 4 runs (12 atoms, 6 bands): from 12 s (158 irreducible k-points) to 56 s (2,814 irreducible k-points) on 4 vCPUs (AMD EPYC), summing to 95 s.", "BoltzTraP2, band interpolation and Boltzmann transport (12 atoms, 6 bands, 7,824 irreducible k-points): 4.1 min on 32 vCPUs (AMD EPYC).", "Together these used 4.7 vCPU-hours."]}}